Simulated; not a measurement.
{"formula": "ErAl3C3", "space_group": "P6_3/mmc", "property": "infrared spectrum", "method": {"name": "r²SCAN, from the harmonic vibrations at Γ and the Born charges", "program": "our DFT code", "known_error": "In our tests of r²SCAN on 200 measured infrared and Raman lines of 41 crystals, half of the frequencies were within 1.6% and nine in ten within 7%, soft ones worst, but no intensity was compared with a measurement; none of those tests used our PAW files with 4f in the core."}, "notes": ["By symmetry, the optical modes are 2A1g + 2E1g + 4E2g, seen in Raman spectra alone; 4A2u + 4E1u, seen in infrared spectra alone; and 4B1g + 3B2u + 3E2u, seen in neither.", "Only a few kinds of bond are examined in naming a mode's motion, so it may also stretch others.", "The lines are at their harmonic, transverse frequencies. Stability away from Γ wasn't calculated. Intensities are areas, averaged over directions and for a mole of the formula as it's written. A relative one has the largest as 100, and is null where symmetry forbids the line. Brackets give the direction of the field that is absorbed. Only the main shares of the kinetic energy are given.", "The remaining notes are on the crystal's structure and ground state.", "Er is calculated as trivalent, with its 4f electrons held in the core, so their moment and levels are left out. Its PAW file is pslibrary's, regenerated with an added f projector that was set by agreement with VASP."], "caution": "Some of these results are doubtful; see the notes after them.", "structure": {"cell": {"a": 3.405, "c": 17.172}, "sites": [["Er", "2a", 0, 0, 0], ["Al", "2c", "1/3", "2/3", 0.25], ["Al", "4f", "1/3", "2/3", 0.6333], ["C", "2d", "1/3", "2/3", 0.75], ["C", "4f", "1/3", "2/3", 0.092]], "relaxed_in": "r²SCAN", "starting_structure": "a calculated one from the Materials Project"}, "values": {"infrared_active_lines": 8, "strongest_line_cm-1": null}, "ground_state": {"method": "r²SCAN", "program": "our DFT code", "energy_above_hull_meV_per_atom": 0, "magnetic_order_without_4f_moments": "none"}, "notes_on_the_results": {"notes": ["In r²SCAN the gap is only 0.25 eV, under the 0.3 eV that we ask of an infrared spectrum. So the spectrum's numbers are only as calculated, and none but the number of lines counts as a value.", "The Born charges, as means over directions and each element's atoms, are 4.01 for Er, 2.51 for Al and −3.84 for C. A line's dipole needn't follow from the mean Born charges, since their principal values run from 2.14 to 4.01 for Al and from −4.61 to −2.66 for C.", "The polar mode at 37 cm⁻¹ is so soft that a small error in the forces would move it far.", "The remaining notes are on the crystal's structure and ground state.", "In r²SCAN, a gap as narrow as this crystal's is often half the real one, or less."]}, "run_times": {"this_property": ["Our DFT code, r²SCAN DFPT Γ-point phonons, permittivity and Born charges with their ground state (14 atoms, 162 k-points, 1,024-point k-mesh for the field's response in a reduced basis, 1,296-point k-mesh for the sum of the electric susceptibility): 92 s on 16 vCPUs (AMD EPYC).", "Our DFT code, r²SCAN DFPT Γ-point phonons with their ground state (14 atoms, 675 k-points): 4.4 min on 16 vCPUs (Intel Xeon).", "Together these used 95 vCPU-minutes."]}}